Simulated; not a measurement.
{"formula": "GaP", "space_group": "P6_3mc", "property": "electric field gradients and quadrupole couplings", "method": {"name": "r²SCAN", "program": "dft", "known_error": "In our tests on 74 crystals, 83 quadrupole couplings of various elements lay typically 10% from the measured ones, and within 25% four times in five, though small ones can be far off."}, "notes": ["The gradients are for atoms at rest. Vzz is the tensor's principal value of largest size. A coupling is the size of eQVzz/h, for the isotope's tabulated quadrupole moment Q (Stone, IAEA, INDC(NDS)-0833, 2021).", "The remaining notes are on the crystal's structure and ground state.", "The gap in r²SCAN is typically 20 to 30% too narrow, by our tests."], "values": {"sites": {"Ga": {"Vzz_1e21_V_per_m2": 0.25, "asymmetry": 0.0, "Vzz_axis": "along c (towards a neighbouring P)", "isotope": "69Ga", "quadrupole_coupling_size_MHz": 1.04, "highest_NQR_line_MHz": 0.522}, "P": {"Vzz_1e21_V_per_m2": 0.43, "asymmetry": 0.0}}}, "structure": {"cell": {"a": 3.843, "c": 6.334}, "sites": [["Ga", "2b", "1/3", "2/3", 0], ["P", "2b", "1/3", "2/3", 0.3739]], "relaxed_in": "r²SCAN", "starting_structure": "a calculated one from the Open Quantum Materials Database"}, "ground_state": {"method": "r²SCAN", "program": "dft", "energy_above_hull_meV_per_atom": 10, "magnetic_order": "none"}, "notes_on_the_results": {"notes": ["By Löwdin's projections, Ga's p orbital along the axis of Vzz holds 0.62 electrons, and the two across it 0.62 each on average. These counts move charge from anions to cations, so they compare only between sites with like neighbours, and to about 0.03 electron. So small an imbalance says little about the gradient.", "The remaining notes are on the crystal's structure and ground state.", "The crystal lies 10 meV per atom above another structure of this formula, a measured one (COD 9008846) in space group F-43m."]}, "run_times": {"this_property": ["r²SCAN single point with electric field gradients (4 atoms, 600 k-points): 2 s on 4 vCPUs (AMD EPYC).", "r²SCAN single point (4 atoms, 600 k-points): 2 s on 4 vCPUs (AMD EPYC).", "Together these used 16 vCPU-seconds."]}}